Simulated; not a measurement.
{"formula": "K2MgSnCl6", "space_group": "P2_1/c", "property": "orbital make-up of the electronic states", "method": {"name": "r²SCAN+rVV10, with Löwdin's projections of the states", "program": "our DFT code", "known_error": "In our tests on 61 crystals, our DFT code and VASP agreed within 0.05 eV on a centre and 1 point on a share nine times in ten, but another choice of orbitals often changes a share by 10 to 60% of itself, and typically moves a centre by 0.1 eV, or by 0.3 for an early metal's d and 0.7 for a metal's p."}, "notes": ["Our DFT code projects the states on free atoms' orbitals, made orthogonal by Löwdin's method, and our own script averages over energy, so counts and shares are approximate.", "A shell's centre is the mean energy of the middle 80% of its filled states, over all its element's atoms, and its marks are the means around their 10% and 90% points. Its count includes its share of the bonds, so a formally empty shell has one too.", "Energies are from the valence-band top, and states are counted down to −17 eV. A shell may have gaps between its marks, so its centre is a mean and needn't be a level. Weight in a distant band can pull a mark far out, and the centre too.", "The shares of the highest filled and the lowest empty state are means over any states that are degenerate with them. Those within 0.3 eV can differ, since a flatter band nearby can outweigh that state.", "The rest of the states lies in shells that aren't named, such as most elements' outer s, or in no orbital, as between the atoms. Most metals' empty p shells aren't projected on, so their neighbours' counts and shares take in part of that weight.", "These states are calculated without spin–orbit coupling, which would split Sn 5p.", "The remaining notes are on the crystal's structure and ground state.", "The gap of a halide in r²SCAN+rVV10 is typically 25 to 35% too narrow, by our tests."], "structure": {"cell": {"a": 7.031, "b": 7.443, "c": 12.375, "beta": 124.49}, "sites": [["K", "4e", 0.2216, 0.0776, 0.7479], ["Mg", "2a", 0, 0, 0], ["Sn", "2d", 0.5, 0, 0.5], ["Cl", "4e", 0.1241, 0.2116, 0.4491], ["Cl", "4e", 0.2448, 0.6812, 0.451], ["Cl", "4e", 0.3341, 0.0225, 0.2341]], "relaxed_in": "r²SCAN+rVV10", "starting_structure": "a calculated one from the Alexandria database"}, "values": {"filled_shells": {"K 3p": {"electrons_per_atom": 6.0, "centre_eV": -12.26, "lower_mark_eV": -12.3, "upper_mark_eV": -12.2}, "Sn 5s": {"electrons_per_atom": 1.9, "centre_eV": -4.29, "lower_mark_eV": -7.2, "upper_mark_eV": -0.1}, "Sn 5p": {"electrons_per_atom": 1.3, "centre_eV": null, "lower_mark_eV": null, "upper_mark_eV": -2.4}, "Cl 3p": {"electrons_per_atom": 5.7, "centre_eV": -2.34, "lower_mark_eV": -3.8, "upper_mark_eV": -1.4}}, "shares_within_0.3_eV_of_the_valence_band_top_percent": {"Cl 3p": 64, "Sn 5s": 32, "the rest": 4}, "shares_within_0.3_eV_of_the_conduction_band_bottom_percent": {"Sn 5p": 64, "Cl 3p": 10, "the rest": 26}, "shares_of_the_highest_filled_state_percent": {"Cl 3p": 64, "Sn 5s": 33, "the rest": 3}, "shares_of_the_lowest_empty_state_percent": {"Sn 5p": 64, "Cl 3p": 7, "the rest": 29}}, "ground_state": {"method": "r²SCAN+rVV10", "program": "our DFT code", "energy_above_hull_meV_per_atom": 28, "magnetic_order": "none"}, "notes_on_the_results": {"notes": ["Part of Sn 5p lies far down, among the s bands, which pull its lower mark down to −14.6 eV, and can pull its centre too, which comes out at −5.20 eV, so neither is given as a value.", "The highest energy at which K 3p holds most of the states is −12.16 eV, and the next band begins 5.50 eV above that."]}, "run_times": {"this_property": ["Our DFT code, r²SCAN+rVV10 single point with density of states (20 atoms, 48 k-points, 384-point k-mesh for the density of states): 72 s on 16 vCPUs (Intel Xeon)."]}}